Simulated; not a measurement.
{"formula": "TmIr3B2", "space_group": "P6/mmm", "property": "optical response and colour of a metal", "method": {"name": "r²SCAN", "program": "our DFT code", "known_error": "In our tests on 21 metals, its reflectance near 633 nm missed the measured one by 4 percentage points in the median, but by 19 to 28 in copper, TiN and AuAl₂, and in an earlier test by 38 in VN."}, "notes": ["The spectrum is that of independent particles, without local fields or spin–orbit coupling. The free electrons' damping isn't calculated, but taken as 0.1 eV. The transitions between bands are smeared by 0.1 eV, and their lifetimes, which would smooth peaks and dips, are left out.", "A reflectance is a flat surface's at normal incidence, and the colour is that of its mirror reflection in daylight. They and ε are means over polarisations. The film is free-standing and has that mean ε, and the sunlight is AM1.5G. The sphere is far smaller than the wavelength, and a value for a range is a mean over photon energy. The dip is the lowest clear local minimum from 390 to 750 nm, and its place is only rough.", "The 4f electrons of Tm are held in the core, so every transition from or to them is missing.", "The lowest plasmon is taken as the first energy at which ε₁ rises through zero with an ε₂ under 2, or under 5 if that zero is sharp. The strongest peak of energy loss can lie far higher. Over 8 eV ε₁ often grazes zero, so the plasmon can be many eV wide, and another zero could have counted. Its energy hasn't been tested against measurement.", "The remaining notes are on the crystal's structure and ground state.", "Tm is calculated as trivalent, with its 4f electrons held in the core, so their moment and levels are left out. Its PAW file is pslibrary's, regenerated with an added f projector that was set by agreement with VASP.", "The ground state's values with spin–orbit coupling are our DFT code's without it, plus the changes that VASP finds in r²SCAN, since our DFT code can't add it with our PAW files that hold 4f electrons in the core."], "structure": {"cell": {"a": 5.42, "c": 3.112}, "sites": [["Tm", "1a", 0, 0, 0], ["Ir", "3g", 0.5, 0, 0.5], ["B", "2c", "1/3", "2/3", 0]], "relaxed_in": "r²SCAN", "starting_structure": "a calculated one from the Materials Project"}, "values": {"unscreened_plasma_energy_of_free_electrons_eV": 4.4, "least_unscreened_plasma_energy_over_polarisations_eV": 3.31, "polarisation_of_plasmon_and_onset": "along c", "lowest_plasmon_eV": 10.94, "interband_onset_eV": null, "reflectance_percent": {"450 nm": 47, "550 nm": 57, "633 nm": 53, "650 nm": 52}, "permittivity_at_633_nm": {"ε1": 8.6, "ε2": 16}, "dip_in_reflectance": {"wavelength_nm": 670, "reflectance_percent": 51}, "interband_ε2": {"0.5 eV": 64, "0.75 eV": 38, "1 eV": 24, "1.25 eV": 20, "1.5 eV": 18, "2 eV": 17, "3 eV": 18, "5 eV": 9.4}, "colour_CIELAB": {"L*": 80, "a*": -3, "b*": 9, "C*": 9}, "sunlight_absorbed_by_an_opaque_piece_percent": 44, "daylight_through_a_10_nm_film_percent": 23, "width_of_hyperbolic_range_eV": 0.0, "absorption_of_a_small_sphere_in_water_um2_per_um3": {"400 to 700 nm": 15, "700 to 1350 nm": 4.8}, "mean_interband_ε2_from_800_to_2500_nm": 31}, "ground_state": {"method": "r²SCAN", "program": "our DFT code", "energy_above_hull_meV_per_atom": 5, "magnetic_order_without_4f_moments": "none"}, "notes_on_the_results": {"notes": ["The free electrons' plasma energy is 4.40 eV (3.3 across c and 6.0 along c). The plasmon is given for light polarised along c, where the crystal conducts best. That polarisation's ε₁ first rises through zero at 2.90 eV, but with an ε₂ of 6.2 that is too damped to count as a plasmon. The lowest zero that is sharp, or has little loss, is the plasmon at 10.94 eV.", "Up to 8 eV, the mean ε₂ of the transitions between bands has a local peak of 23 at 2.2 eV. For light polarised along c, the ε₂ of the transitions between bands is already over 1 at 0.3 eV, the lowest energy that is looked at, so no onset is given. A clear window, in which it stays under 1 just above the plasmon, is looked for only where the plasmon lies under 5 eV.", "At 633 nm, by axis, ε is 19 + 16i across c and −12 + 16i along c. Depending on the polarisation, it reflects 46% across c and 68% along c, a contrast of 21 points by the unrounded values.", "Between 0.5 and 5 eV, a small sphere of it in water absorbs with its most prominent peak at 2.76 eV, where its cross-section for each volume is 22 μm² per μm³ and ε is −2.0 + 6.6i for the polarisation that absorbs most. By 5 eV that cross-section has risen further, to 40. The sphere's plasmon needs ε₁ near −3.5 and a small ε₂.", "From 0.52 eV to 2.89 eV, ε₁ is negative for one polarisation and positive for another, and that is the widest of several such stretches. But to count as hyperbolic it has to be larger in size than ε₂ in both, and no such range is 0.05 eV wide. Within that stretch it comes nearest at 2.07 eV, where ε is 20 + 24i across c and −11 + 14i along c."]}, "run_times": {"this_property": ["Our DFT code, r²SCAN single point with independent-particle optics (6 atoms, 896 k-points, 46 empty bands): 13 min on 4 vCPUs (AMD EPYC)."]}}